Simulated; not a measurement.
{"formula": "La3AgAu", "space_group": "Cmcm", "property": "orbital make-up of the electronic states", "method": {"name": "r²SCAN, with Löwdin's projections of the states", "program": "our DFT code", "known_error": "In our tests on 61 crystals, our DFT code and VASP agreed within 0.05 eV on a centre and 1 point on a share nine times in ten, but another choice of orbitals often changes a share by 10 to 60% of itself, and typically moves a centre by 0.1 eV, or by 0.3 for an early metal's d and 0.7 for a metal's p."}, "notes": ["Our DFT code projects the states on free atoms' orbitals, made orthogonal by Löwdin's method, and our own script averages over energy, so counts and shares are approximate.", "A shell's centre is the mean energy of the middle 80% of its filled states, over all its element's atoms, and its marks are the means around their 10% and 90% points. Its count includes its share of the bonds, so a formally empty shell has one too.", "Energies are from the Fermi level, and states are counted down to −12 eV, or −17 for La 5d. A shell may have gaps between its marks, so its centre is a mean and needn't be a level. Weight in a distant band can pull a mark far out, and the centre too.", "Densities of states are of both spins, and are converged to about 5%, except beside narrow peaks and in dips. Those at the Fermi level are averaged over about 0.1 eV, so beside a steep edge they take in its tail.", "The rest of the states lies in shells that aren't named, such as most elements' outer s, or in no orbital, as between the atoms. Most metals' empty p shells aren't projected on, so their neighbours' counts and shares take in part of that weight.", "The d shell of La is wide enough to take in part of the neighbours' states, so its weight in the filled states and at the Fermi level can be too high.", "The f shell of La is empty in the free atom, so its count is mixed in from other states, and its weight in the filled states and at the Fermi level depends much on the projection.", "These states are calculated without spin–orbit coupling, which would split Au 5d.", "The remaining notes are on the crystal's structure and ground state.", "r²SCAN can give a metal moments that are too large, or that the real one lacks, and can choose the wrong order."], "structure": {"cell": {"a": 5.4, "b": 20.344, "c": 5.405}, "sites": [["La", "4c", 0, 0.0679, 0.25], ["La", "4c", 0, 0.2494, 0.25], ["La", "4c", 0, 0.4314, 0.25], ["Ag", "4c", 0, 0.8447, 0.25], ["Au", "4c", 0, 0.6564, 0.25]], "relaxed_in": "r²SCAN", "starting_structure": "a calculated one from the Alexandria database"}, "values": {"filled_shells": {"La 5d": {"electrons_per_atom": 2.2, "centre_eV": -1.56, "lower_mark_eV": -4.8, "upper_mark_eV": -0.2}, "La 4f": {"electrons_per_atom": 0.1, "centre_eV": -1.42, "lower_mark_eV": -5.0, "upper_mark_eV": -0.1}, "Ag 4d": {"electrons_per_atom": 9.7, "centre_eV": -5.17, "lower_mark_eV": -5.4, "upper_mark_eV": -4.6}, "Au 5d": {"electrons_per_atom": 9.5, "centre_eV": -4.77, "lower_mark_eV": -5.1, "upper_mark_eV": -4.4}}, "states_at_the_fermi_level_per_eV_per_atom": 0.88, "mean_states_per_eV_per_atom_in_ranges_from_the_fermi_level": {"−1.5 to 0 eV": 0.82, "−0.3 to 0 eV": 0.85, "0 to 0.3 eV": 0.87, "0 to 1.5 eV": 1.46}, "shares_at_the_fermi_level_percent": {"La 5d": 71, "La 4f": 8, "Au 5d": 2, "Ag 4d": 1, "the rest": 18}, "states_at_the_fermi_level_per_eV_per_atom_of_its_element": {"La 5d": 1.04, "La 4f": 0.12, "Ag 4d": 0.061, "Au 5d": 0.095}}, "ground_state": {"method": "r²SCAN", "program": "our DFT code", "energy_above_hull_meV_per_atom": 41, "magnetic_order": "antiferromagnetic"}, "notes_on_the_results": {"notes": ["Within 1.5 eV of the Fermi level the density of states, per eV and atom and averaged over about 0.1 eV, is highest (3.64) at the upper end of that range. Within 1.5 eV of the Fermi level it is lowest (0.49) at the lower end of that range."]}, "run_times": {"this_property": ["Our DFT code, r²SCAN single point with density of states, 2 runs (20 atoms, 147 k-points, 576-point k-mesh for the density of states, spin-polarised): 3.6 to 6.8 min each on 16 vCPUs (AMD EPYC)."]}}